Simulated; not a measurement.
{"material": "amorphous SiO₂/largely crystalline HfO₂ with an oxide layer of 75% Dy and 25% Ba", "family": "dipole layers between amorphous silica and largely crystalline hafnia", "design": {"dopant": "Dy", "codopant": "Ba", "share": 25}, "added_cations_1e14_per_cm2": {"Ba": 1.81, "Dy": 5.44}, "method": "Learned potentials made this structure. NEP89 quenched the two films, and PET-MAD relaxed them, and then, with every mass set to 25 u, melted the middle of the stack at 5000 K, held it at 3200 K for 4.5 ps, cooled it to 1400 K in 9 ps and then to 100 K, and relaxed it. r²SCAN in our DFT code at 500 eV (PAW, Γ point, dipole correction) then relaxed it for up to 12 steps, towards 0.12 eV/Å. Atoms tagged 0 stayed where the potentials put them, and those tagged 2 moved as one body. The undoped stacks' and crystalline oxides' values were calculated beforehand in our DFT code, with the same PAW files. A threshold shift is the vacuum step of a blank, which is the same stack with a layer of HfO₂, less this stack's. The learned potential is poor for open 4f shells, so it melted Y in place of Dy, and only the DFT relaxation tells the two apart. There Dy is trivalent, with its 4f electrons held in the core, so their levels are left out of the gap.", "check_against_measurements": "This method missed its check: for six elements, differences between mean shifts were 0.32 V off, where 0.25 was allowed and predicting no change gives 0.44. That supports a large change's direction, and not its size. The other quantities are unchecked. No measured shift was compared for Ba. Measured with Dy alone, in other stacks: about −0.25 V from a 1 nm cap, of which an unknown share reached the interface (Van Elshocht et al., Journal of Vacuum Science and Technology B 27, 209, 2009).", "limits": "There is no silicon channel, gate metal or fixed charge, and the layer was put at the interface by hand. The potentials have no explicit long-range electrostatics. PET-MAD's energies favour large dipoles more than r²SCAN's do, so it probably exaggerates differences between layers. The slab's free faces can set its gap. The melt's height is fixed by an assumed volume for each oxide, which the added thickness mostly repeats.", "note": "This is one small glass. Its step scatters from glass to glass by 0.6 to 1.2 V, depending on the layer, so only the mean of many is a prediction. A state's shares are as our DFT code divides it among the atoms, and another division would give other shares.", "caution": "Some of these results are doubtful; see the notes after them.", "zero_of_the_shifts": "The blank only adds HfO₂ to HfO₂, which should shift nothing, yet its vacuum step lies 0.26 ± 0.05 V from that of the stack with no layer, for an unknown cause. So the zero of these shifts is unsure by about that much, and those from the blank were mostly more negative than the measured ones.", "threshold_shift_of_all_cells_V": {"mean": -0.667, "standard_error": 0.075, "cells": 128, "mean_from_the_stack_with_no_layer": -0.402}, "r2SCAN": {"vacuum_step_hafnia_less_silica_eV": -0.684, "slab_gap_eV": 4.209, "highest_filled_state_shares": {"O": 0.95, "Si": 0.0, "Hf": 0.04, "Dy": 0.01, "Ba": 0.0}, "lowest_empty_state_shares": {"O": 0.43, "Si": 0.0, "Hf": 0.51, "Dy": 0.05, "Ba": 0.01}, "threshold_shift_V": -0.816, "largest_force_left_eV_per_angstrom": 1.125, "dopants": {"Ba": {"effective_coordination_number": 4.44, "oxygen_bond_angstrom": 2.733, "share_of_its_oxygens_on_Si": 0.6, "share_of_its_oxygens_on_Hf": 0.4}, "Dy": {"effective_coordination_number": 5.63, "oxygen_bond_angstrom": 2.279, "share_of_its_oxygens_on_Si": 0.39, "share_of_its_oxygens_on_Hf": 0.71}}, "Si_O_Si_bridges": 42, "oxygens_on_one_Si": 12, "O_O_bonds": 0}, "structure_from_the_learned_potentials": {"cell_angstrom": [10.5, 10.5, 30.0], "elements": "O Si O O O O Si O O O Si O O O Si O O Si O Si O Si O O O Si O Si Si O Si Si O O O O Si O O O O O Si O O O O O Si Si Si Si O O O O O O O O Si O O Si Si Si O O Si O Si O O Hf O Hf Hf Hf Hf O Hf O Hf Hf O O Hf O Hf O Hf O Hf O O Hf O O O Hf O Hf O O O O O O O O O O Hf O O O O O O O O O O O Hf Hf Hf O Hf O O Hf O O O O Hf O Hf O Hf O O O Dy Dy O O Dy Ba O O O O O O O Dy Dy O O Dy Ba", "tags": "0101000010011010010001010111010000100011110111101101010110111110100100111122112212211212121122221111122122211221212221111222122111121211122221211111111111111111111", "positions_angstrom": [[2.121, 7.28, 5.495], [6.24, 8.606, 10.202], [10.264, 1.556, 8.23], [5.318, 3.319, 13.551], [2.691, 8.242, 7.984], [8.355, 8.876, 7.049], [4.831, 10.38, 6.379], [0.05, 10.174, 6.269], [5.571, 0.744, 11.895], [6.27, 8.581, 8.617], [0.687, 0.964, 7.006], [1.921, 7.402, 12.599], [1.521, 2.787, 10.166], [10.127, 7.461, 5.866], [3.144, 10.458, 14.214], [0.096, 8.623, 8.282], [5.405, 4.219, 6.645], [5.193, 6.004, 10.418], [1.073, 3.748, 7.835], [0.381, 2.865, 8.989], [3.674, 9.359, 5.8], [9.059, 2.516, 11.071], [3.021, 3.514, 5.972], [1.535, 10.166, 14.399], [0.8, 4.905, 5.511], [4.812, 2.349, 14.718], [4.397, 3.084, 16.114], [4.372, 4.347, 12.756], [0.868, 6.426, 6.079], [5.343, 4.914, 11.577], [1.425, 3.586, 6.259], [3.498, 0.993, 8.601], [4.831, 1.484, 5.904], [4.603, 10.494, 7.971], [7.378, 9.6, 10.765], [6.742, 6.724, 6.888], [9.913, 8.779, 6.82], [4.023, 2.496, 8.203], [3.398, 0.727, 10.202], [1.586, 5.259, 11.015], [8.029, 0.241, 12.943], [8.784, 3.521, 12.345], [6.857, 8.356, 7.131], [3.726, 6.664, 10.613], [10.142, 1.408, 11.436], [9.573, 3.436, 9.792], [6.376, 7.083, 10.708], [1.055, 6.288, 7.697], [2.232, 6.73, 11.199], [9.834, 3.846, 13.543], [1.317, 7.613, 8.587], [0.704, 9.465, 15.646], [0.813, 2.128, 5.856], [3.331, 10.051, 12.631], [2.126, 0.716, 7.749], [0.876, 3.719, 12.874], [3.27, 3.446, 11.948], [6.137, 9.443, 6.135], [7.636, 1.779, 10.743], [1.332, 7.636, 10.175], [4.266, 10.464, 11.36], [9.801, 5.376, 14.077], [3.666, 5.326, 13.838], [5.452, 5.758, 7.258], [7.172, 0.5, 11.623], [3.242, 7.932, 6.467], [4.287, 6.706, 6.651], [4.788, 9.111, 10.682], [4.372, 2.923, 6.66], [5.309, 5.519, 8.865], [1.764, 3.713, 11.478], [9.778, 10.228, 15.803], [2.33, 3.759, 19.179], [9.585, 5.443, 19.928], [2.609, 3.405, 22.484], [4.359, 4.819, 22.97], [5.398, 9.027, 16.878], [9.422, 2.063, 20.42], [4.359, 10.066, 22.983], [6.114, 5.931, 22.69], [5.887, 0.534, 19.785], [9.608, 3.401, 22.488], [0.859, 4.816, 22.97], [2.82, 9.012, 20.186], [7.806, 4.661, 20.8], [2.609, 0.679, 22.687], [9.602, 9.006, 20.228], [4.358, 8.692, 24.455], [8.507, 10.089, 17.521], [7.855, 3.444, 24.443], [3.007, 0.482, 17.523], [6.781, 4.383, 16.084], [9.61, 2.15, 24.072], [2.608, 8.653, 22.5], [4.356, 3.447, 24.441], [0.86, 10.065, 22.983], [1.847, 5.279, 16.164], [7.725, 9.772, 20.903], [7.259, 1.987, 20.106], [2.8, 5.804, 20.015], [4.687, 2.052, 20.481], [7.861, 4.817, 22.973], [0.859, 6.251, 24.501], [3.803, 9.074, 18.27], [4.36, 1.008, 24.5], [6.106, 3.407, 22.486], [6.107, 8.654, 22.5], [0.776, 1.939, 20.96], [5.124, 0.964, 17.907], [0.86, 1.007, 24.502], [0.862, 3.445, 24.44], [9.644, 8.577, 18.199], [2.61, 7.398, 24.079], [4.342, 4.708, 20.894], [7.865, 6.251, 24.503], [9.609, 0.674, 22.692], [6.111, 0.679, 22.689], [1.547, 7.496, 19.66], [9.383, 0.402, 19.297], [9.717, 3.473, 19.131], [0.887, 9.663, 20.906], [9.61, 5.929, 22.685], [9.607, 8.65, 22.498], [4.359, 6.252, 24.499], [6.026, 3.656, 20.347], [7.858, 10.064, 22.985], [6.11, 2.155, 24.07], [0.846, 5.205, 20.856], [2.619, 2.378, 20.522], [3.513, 1.522, 14.231], [5.693, 4.038, 18.457], [2.61, 2.155, 24.069], [4.655, 9.855, 20.864], [2.608, 5.931, 22.685], [7.218, 9.46, 16.098], [3.192, 6.096, 18.135], [6.35, 2.75, 17.021], [7.86, 1.006, 24.505], [9.611, 7.397, 24.079], [0.86, 8.692, 24.455], [6.111, 7.4, 24.081], [8.006, 1.552, 17.113], [7.855, 8.691, 24.457], [6.632, 9.328, 18.632], [0.884, 3.685, 17.445], [6.299, 7.9, 20.48], [2.641, 0.597, 19.461], [1.789, 1.851, 16.956], [8.293, 1.184, 14.826], [8.201, 6.403, 16.008], [8.538, 7.195, 20.223], [5.525, 7.153, 16.483], [3.95, 9.845, 15.507], [1.577, 9.526, 17.004], [0.559, 7.858, 15.353], [4.097, 7.346, 20.478], [9.665, 2.843, 14.784], [1.279, 7.206, 17.488], [4.355, 5.283, 16.465], [6.136, 1.563, 15.196], [10.173, 5.756, 18.035], [1.436, 5.962, 14.164], [0.176, 9.673, 11.884]]}, "structure_after_r2SCAN": {"cell_angstrom": [10.5, 10.5, 30.0], "elements": "O Si O O O O Si O O O Si O O O Si O O Si O Si O Si O O O Si O Si Si O Si Si O O O O Si O O O O O Si O O O O O Si Si Si Si O O O O O O O O Si O O Si Si Si O O Si O Si O O Hf O Hf Hf Hf Hf O Hf O Hf Hf O O Hf O Hf O Hf O Hf O O Hf O O O Hf O Hf O O O O O O O O O O Hf O O O O O O O O O O O Hf Hf Hf O Hf O O Hf O O O O Hf O Hf O Hf O O O Dy Dy O O Dy Ba O O O O O O O Dy Dy O O Dy Ba", "tags": "0101000010011010010001010111010000100011110111101101010110111110100100111122112212211212121122221111122122211221212221111222122111121211122221211111111111111111111", "positions_angstrom": [[2.121, 7.28, 5.495], [6.252, 8.547, 10.202], [10.264, 1.556, 8.23], [5.414, 3.08, 13.485], [2.691, 8.242, 7.984], [8.355, 8.876, 7.049], [4.831, 10.38, 6.379], [0.05, 10.174, 6.269], [5.554, 0.699, 11.815], [6.27, 8.581, 8.617], [0.687, 0.964, 7.006], [2.014, 7.443, 12.578], [1.598, 2.833, 10.088], [10.127, 7.461, 5.866], [3.152, 10.216, 14.167], [0.096, 8.623, 8.282], [5.405, 4.219, 6.645], [5.24, 5.932, 10.429], [1.073, 3.748, 7.835], [0.381, 2.865, 8.989], [3.674, 9.359, 5.8], [9.182, 2.214, 11.079], [3.021, 3.514, 5.972], [1.541, 9.935, 14.345], [0.8, 4.905, 5.511], [4.956, 2.024, 14.623], [4.696, 2.896, 15.997], [4.484, 4.138, 12.702], [0.868, 6.426, 6.079], [5.443, 4.837, 11.585], [1.425, 3.586, 6.259], [3.498, 0.993, 8.601], [4.831, 1.484, 5.904], [4.603, 10.494, 7.971], [7.383, 9.506, 10.824], [6.742, 6.724, 6.888], [9.913, 8.779, 6.82], [4.023, 2.496, 8.203], [3.386, 0.676, 10.186], [1.668, 5.191, 11.407], [8.027, 0.257, 12.965], [8.983, 2.869, 12.609], [6.857, 8.356, 7.131], [3.749, 6.536, 10.609], [10.257, 1.05, 11.126], [9.632, 3.356, 9.944], [6.407, 7.025, 10.712], [1.055, 6.288, 7.697], [2.291, 6.684, 11.226], [10.129, 3.472, 13.622], [1.317, 7.613, 8.587], [0.688, 9.137, 15.519], [0.813, 2.128, 5.856], [3.346, 9.926, 12.577], [2.126, 0.716, 7.749], [1.06, 3.276, 12.828], [3.433, 3.281, 11.81], [6.137, 9.443, 6.135], [7.689, 1.66, 10.707], [1.321, 7.451, 10.16], [4.248, 10.384, 11.322], [9.903, 5.052, 13.878], [3.705, 5.074, 13.781], [5.452, 5.758, 7.258], [7.166, 0.433, 11.639], [3.242, 7.932, 6.467], [4.287, 6.706, 6.651], [4.791, 9.042, 10.64], [4.372, 2.923, 6.66], [5.309, 5.519, 8.865], [1.904, 3.572, 11.479], [9.754, 9.896, 15.639], [2.323, 3.178, 18.989], [9.595, 4.807, 19.754], [2.642, 2.755, 22.315], [4.392, 4.169, 22.801], [5.392, 8.444, 16.703], [9.471, 1.435, 20.22], [4.392, 9.416, 22.814], [6.147, 5.281, 22.52], [5.942, -0.09, 19.632], [9.641, 2.751, 22.319], [0.892, 4.167, 22.801], [2.839, 8.399, 20.019], [7.876, 4.007, 20.664], [2.642, 0.029, 22.518], [9.632, 8.383, 20.065], [4.391, 8.042, 24.286], [8.505, 9.417, 17.296], [7.888, 2.794, 24.274], [3.053, -0.079, 17.412], [7.688, 3.228, 15.81], [9.643, 1.5, 23.903], [2.641, 8.003, 22.331], [4.389, 2.797, 24.272], [0.893, 9.415, 22.814], [1.76, 4.962, 15.89], [7.735, 9.135, 20.722], [7.302, 1.374, 19.939], [2.768, 5.188, 19.837], [4.735, 1.456, 20.236], [7.894, 4.167, 22.804], [0.892, 5.601, 24.332], [3.767, 8.454, 18.073], [4.393, 0.358, 24.331], [6.139, 2.757, 22.317], [6.14, 8.004, 22.331], [0.814, 1.338, 20.786], [5.146, 0.351, 17.737], [0.893, 0.357, 24.333], [0.895, 2.796, 24.272], [9.668, 7.941, 17.999], [2.643, 6.748, 23.91], [4.348, 4.066, 20.699], [7.898, 5.601, 24.334], [9.642, 0.024, 22.523], [6.144, 0.029, 22.52], [1.508, 6.908, 19.523], [9.413, -0.253, 19.132], [9.766, 2.84, 18.912], [0.904, 9.054, 20.743], [9.644, 5.279, 22.516], [9.64, 8.001, 22.329], [4.392, 5.602, 24.33], [6.072, 3.045, 20.204], [7.891, 9.414, 22.816], [6.143, 1.505, 23.901], [0.851, 4.589, 20.687], [2.647, 1.812, 20.334], [3.573, 1.276, 14.263], [6.151, 3.657, 18.327], [2.643, 1.506, 23.9], [4.699, 9.217, 20.689], [2.641, 5.281, 22.516], [7.262, 8.595, 15.979], [3.04, 5.531, 17.95], [6.464, 2.21, 16.982], [7.893, 0.356, 24.336], [9.644, 6.747, 23.91], [0.893, 8.042, 24.286], [6.144, 6.75, 23.912], [7.951, 0.833, 17.058], [7.888, 8.041, 24.288], [6.583, 8.695, 18.464], [0.821, 3.166, 17.151], [6.304, 7.291, 20.3], [2.679, -0.005, 19.344], [2.001, 1.409, 16.81], [8.448, 1.244, 14.887], [8.149, 5.756, 15.901], [8.552, 6.563, 20.024], [5.444, 6.556, 16.298], [3.947, 9.435, 15.371], [1.512, 9.091, 16.899], [0.527, 7.554, 15.134], [4.096, 6.717, 20.264], [10.174, 2.632, 15.004], [1.154, 6.741, 17.366], [3.987, 4.951, 16.127], [6.167, 1.073, 15.054], [10.157, 5.173, 17.862], [1.416, 5.834, 13.959], [-0.02, 9.382, 12.025]]}, "notes_on_the_results": {"known_limit": "Where our DFT code holds a lanthanide's 4f shell in the core, it uses pslibrary's PAW files with an added f projector. That projector was set by agreement with VASP, so a repeat in VASP isn't wholly independent. "}, "run_times": ["melt and quench of 2 cells with the learned potential PET-MAD, 64 runs (163 atoms): 2,041 to 4,757 s each on 4 vCPUs (AMD EPYC, Intel Xeon).", "r²SCAN relaxation in our DFT code, 128 runs (163 atoms): 119 to 1,450 s each on 16 vCPUs (AMD EPYC, Intel Xeon).", "HSE06 single point in our DFT code, 4 runs (163 atoms): 458 to 1,595 s each on 16 vCPUs (AMD EPYC, Intel Xeon)."]}